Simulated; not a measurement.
{"formula": "BaNi4O8", "space_group": "R-3m", "property": "band gap and magnetic moments under pressure", "method": {"name": "r²SCAN+U (U = 2.4 eV on Ni), from cells of slightly less and more volume with the shape and atoms relaxed, at 0 K", "program": "dft", "known_error": "In our tests of r²SCAN on nine mostly stiff crystals without moments, the gap's dE/d ln V was on average 1.0 eV from the measured one and its dE/dP 7 meV per GPa, though a soft crystal's error per GPa can be many times that, and those tests say nothing of a magnet's slopes."}, "notes": ["The remaining notes are on the crystal's structure and ground state.", "In our tests on oxides of divalent Mn or Ni, the gap in r²SCAN with a U was mostly too narrow, by up to 1.8 eV.", "r²SCAN+U can choose the wrong magnetic order, or give one to a crystal that really has none."], "structure": {"cell": {"a": 5.674, "c": 19.098}, "sites": [["Ba", "3a", 0, 0, 0], ["Ni", "3b", 0, 0, 0.5], ["Ni", "9d", 0.5, 0, 0.5], ["O", "6c", 0, 0, 0.2167], ["O", "18h", 0.1565, 0.8435, 0.1151]], "relaxed_in": "r²SCAN+U (U = 2.4 eV on Ni)", "starting_structure": "a calculated one from the Materials Project"}, "values": {"gap_slope_with_pressure_meV_per_GPa": -12.9, "gap_slope_with_log_volume_eV": 1.21, "least_direct_gap_slope_with_log_volume_eV": 1.33, "log_moment_slope_with_log_volume": -0.15, "hydrostatic_bulk_modulus_GPa": 94.0}, "ground_state": {"method": "r²SCAN+U", "program": "dft", "energy_above_hull_meV_per_atom": 41, "band_gap_eV": 0.47, "magnetic_order": "antiferromagnetic"}, "notes_on_the_results": {"notes": ["With 2% less and more volume (steps of 0.02 in ln V), and the shape and atoms relaxed, in the same magnetic order, the pressure changes by +1.97 and −1.79 GPa, which is a bulk modulus of 94.0 GPa. Each 1% of volume changes a by 0.24% and c by 0.52%.", "The r²SCAN+U gap changes by −26 meV when squeezed and by +23 meV when stretched, so dE/d ln V is 1.21 eV and dE/dP is −12.9 meV per GPa.", "The least direct gap changes by −29 meV when squeezed and by +24 meV when stretched, so its dE/d ln V is 1.33 eV and its dE/dP is −14.1 meV per GPa.", "The integral of the spin density's size, which is 0.18 μB per atom, changes by +0.32% when squeezed and by −0.27% when stretched, so d ln m/d ln V is −0.15."]}, "run_times": {"this_property": ["r²SCAN+U relaxation in a fixed cell, 7 runs (26 atoms, 120 k-points, spin-polarised): from 2.6 min (3 steps) to 5.3 min (4 steps) on 16 vCPUs (AMD EPYC), summing to 29 min.", "r²SCAN+U single point with band energies, 3 runs (26 atoms, 120 k-points, spin-polarised): from 75 s to 3.4 min (both of those: bands at 42 k-points) on 16 vCPUs, summing to 6.0 min.", "Together these used 9.3 vCPU-hours."]}}